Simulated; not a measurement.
{"formula": "CsNa2InBr6", "space_group": "R3", "property": "Bader charges", "method": {"name": "r²SCAN+rVV10, with Bader's analysis of the density", "program": "our DFT code", "known_error": "In our tests on over 100 crystals, our DFT code's and VASP's mean charges of an element differed by 0.01 e in the median, and by about 0.3 e at most, in perchlorates, where our DFT code's match a calculation with all the electrons."}, "notes": ["A Bader charge is not an oxidation state: in a salt it's usually smaller, and in an alloy it also counts how the atoms share the space.", "Our own script averages the atoms' charges, and gives any maximum of the density on a bond between two like atoms of a non-metal or metalloid to those atoms.", "The remaining notes are on the crystal's structure and ground state.", "The gap of a halide in r²SCAN+rVV10 is typically 25 to 35% too narrow, by our tests."], "values": {"mean_charges_e": {"Cs": 0.86, "Na": 0.88, "In": 1.54, "Br": -0.69}, "mean_basin_volumes_Å3": {"Cs": 40.1, "Na": 9.8, "In": 15.7, "Br": 41.4}}, "structure": {"cell": {"a": 7.434, "c": 20.443}, "sites": [["Cs", "3a", 0, 0, 0], ["Na", "3a", 0, 0, 0.2081], ["Na", "3a", 0, 0, 0.7348], ["In", "3a", 0, 0, 0.5466], ["Br", "9b", 0.0122, 0.3097, 0.473], ["Br", "9b", 0.1231, 0.7776, 0.2967]], "relaxed_in": "r²SCAN+rVV10", "starting_structure": "a calculated one from the Alexandria database"}, "ground_state": {"method": "r²SCAN+rVV10", "program": "our DFT code", "energy_above_hull_meV_per_atom": 67, "magnetic_order": "none"}, "run_times": {"this_property": ["Our DFT code, r²SCAN+rVV10 single point with Bader charges (10 atoms, 5×5×5 k-mesh): 60 s on 4 vCPUs (Intel Xeon)."]}}